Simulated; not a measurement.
{"formula": "HoB4", "space_group": "P4/mbm", "property": "electric field gradients and quadrupole couplings", "method": {"name": "r²SCAN", "program": "our DFT code", "known_error": "In our tests on 74 crystals, 83 quadrupole couplings of various elements lay typically 10% from the measured ones, and within 25% four times in five, though small ones can be far off."}, "notes": ["The gradients are for atoms at rest. Vzz is the tensor's principal value of largest size. A coupling is the size of eQVzz/h, for the isotope's tabulated quadrupole moment Q (Stone, IAEA, INDC(NDS)-0833, 2021). A site's number counts its element's sites in the structure's order.", "In our tests on five metals of lanthanides with 4f in the core, each relaxed in both codes, our DFT code's and VASP's gradients at atoms other than the lanthanide and Pt differed by up to a quarter, and small ones and their asymmetries by more.", "Any hyperfine field from the 4f moments of Ho is left out.", "The remaining notes are on the crystal's structure and ground state.", "Ho is calculated as trivalent, with its 4f electrons held in the core, so their moment and levels are left out. Its PAW file is pslibrary's, regenerated with an added f projector that was set by agreement with VASP."], "caution": "Some of these results are doubtful; see the notes after them.", "values": {"sites": {"Ho": {"Vzz_1e21_V_per_m2": null}, "B1": {"Vzz_1e21_V_per_m2": -1.01, "asymmetry": 0.0, "Vzz_axis": "along c (towards a neighbouring B)", "isotope": "11B", "quadrupole_coupling_size_MHz": 0.988, "highest_NQR_line_MHz": 0.494}, "B2": {"Vzz_1e21_V_per_m2": 1.44, "asymmetry": 0.02, "Vzz_axis": "along c", "isotope": "11B", "quadrupole_coupling_size_MHz": 1.42, "highest_NQR_line_MHz": 0.709}, "B3": {"Vzz_1e21_V_per_m2": -0.98, "asymmetry": 0.5, "Vzz_axis": "at right angles to c (towards a neighbouring B)", "isotope": "11B", "quadrupole_coupling_size_MHz": 0.962, "highest_NQR_line_MHz": 0.501}}}, "structure": {"cell": {"a": 7.071, "c": 3.998}, "sites": [["Ho", "4g", 0.1821, 0.6821, 0], ["B", "4e", 0, 0, 0.203], ["B", "4h", 0.4127, 0.9127, 0.5], ["B", "8j", 0.0386, 0.1761, 0.5]], "relaxed_in": "r²SCAN", "starting_structure": "a calculated one from the Materials Project"}, "ground_state": {"method": "r²SCAN", "program": "our DFT code", "energy_above_hull_meV_per_atom": 0, "magnetic_order_without_4f_moments": "none"}, "notes_on_the_results": {"notes": ["In 10²¹ V/m², Vzz comes out as −4.67 (asymmetry 0.87) at Ho. That isn't given as a value, since the 4f electrons are frozen as a round shell, which leaves out their own gradient.", "By Löwdin's projections, B1's p orbital along the axis of Vzz holds 0.91 electrons, and the two across it 0.81 each on average; B2's p orbital along the axis of Vzz holds 0.81 electrons, and the two across it 0.91 each on average; B3's p orbital along the axis of Vzz holds 0.90 electrons, and the two across it 0.79 each on average. These counts move charge from anions to cations, so they compare only between sites with like neighbours, and to about 0.03 electron. In our tests an imbalance of under 0.2 electron followed the gradient poorly.", "Where the asymmetry is near 1, Vzz's sign and axis say little."]}, "run_times": {"this_property": ["Our DFT code, r²SCAN single point with electric field gradients, 2 runs (20 atoms): 4 s (448 k-points) and 8 s (980 k-points) on 16 vCPUs (AMD EPYC).", "Our DFT code, r²SCAN single point (20 atoms, 448 k-points): 8 s on 16 vCPUs (AMD EPYC).", "Together these used 5.3 vCPU-minutes."]}}